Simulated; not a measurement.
{"formula": "RbNpSnTe3", "space_group": "P2_1/m", "property": "band gap", "method": {"name": "HSE06, without phonons or spin–orbit coupling", "program": "dft", "known_error": "We have no test on such magnets, and in our tests on four magnetic dioxides of actinides HSE06 missed the measured gap by 0.3 eV on average."}, "notes": ["The least direct gap is taken within one spin.", "Spin–orbit coupling, which is left out, splits the 5f bands of neptunium, and may change this gap markedly.", "HSE06 with spin–orbit coupling isn't set up here for magnets.", "The remaining notes are on the crystal's structure and ground state.", "A partly filled 5f shell has several states in r²SCAN, and a calculation can end in one that is up to 0.1 eV per atom above the lowest, with another gap and another ranking of the magnetic orders.", "The ground state's moments on neptunium are the spins alone, without the orbital moments that spin–orbit coupling brings. The real moments on neptunium, and their order, may be quite different, or they may vanish.", "The ground state's two gaps alone don't show whether spin–orbit coupling has inverted the bands.", "r²SCAN+rVV10 can choose the wrong magnetic order, or give one to a crystal that really has none."], "caution": "The crystal's structure or ground state is in some doubt; see the notes after the results.", "values": {"band_gap_eV": 1.15, "gap_type": "between opposite spins", "valence_top_at": "Γ", "conduction_bottom_at": "Γ", "least_direct_gap_eV": 1.17, "least_direct_gap_at": "Γ", "band_gap_with_spin_orbit_eV": null}, "structure": {"cell": {"a": 9.399, "b": 4.475, "c": 11.861, "beta": 108.42}, "sites": [["Rb", "2e", 0.2265, 0.25, 0.2749], ["Np", "2e", 0.6373, 0.25, 0.1593], ["Sn", "2e", 0.128, 0.25, 0.5536], ["Te", "2e", 0.1095, 0.25, 0.7882], ["Te", "2e", 0.609, 0.25, 0.8897], ["Te", "2e", 0.6554, 0.25, 0.4332]], "relaxed_in": "r²SCAN+rVV10", "starting_structure": "a calculated one from the Alexandria database"}, "ground_state": {"method": "r²SCAN+rVV10", "program": "dft", "energy_above_hull_meV_per_atom": 32, "band_gap_eV": 0.56, "band_gap_with_spin_orbit_eV": 0.33, "magnetic_order": "ferromagnetic", "kind_of_order_is_decided_in_this_method": false}, "notes_on_the_results": {"notes": ["The valence top is in the majority spin, and the conduction bottom in the other.", "The remaining notes are on the crystal's structure and ground state.", "The magnetic order is undecided, since an order that lay near or below parallel spins in rougher runs has no final run on this structure."]}, "run_times": {"this_property": ["HSE06 single point with band energies, 2 runs (12 atoms, 20 k-points, bands at 6 k-points, spin-polarised): 23 to 93 min each on 16 vCPUs.", "PBEsol+U single point, 2 runs (12 atoms, 8 k-points, spin-polarised): 26 s to 8.3 min each on 4 vCPUs (Intel Xeon).", "PBEsol+U search for the lowest filling of the orbitals (12 atoms, 8 k-points, spin-polarised, light settings): 7.8 min on 4 vCPUs (Intel Xeon).", "Together these used 32 vCPU-hours."]}}